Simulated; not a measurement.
{"formula": "CrAsO4", "space_group": "I4_1md", "property": "band gap and magnetic moments under pressure", "method": {"name": "r²SCAN+U (U = 1 eV on Cr), from cells of slightly less and more volume with the shape and atoms relaxed, at 0 K", "program": "dft", "known_error": "In our tests of r²SCAN on nine mostly stiff crystals without moments, the gap's dE/d ln V was on average 1.0 eV from the measured one and its dE/dP 7 meV per GPa, though a soft crystal's error per GPa can be many times that, and those tests say nothing of a magnet's slopes."}, "notes": ["The remaining notes are on the crystal's structure and ground state.", "In our tests on oxides, the gap in r²SCAN with a U missed measured ones by 0.5 eV on average, and was about as often too wide as too narrow.", "r²SCAN+U can choose the wrong magnetic order, or give one to a crystal that really has none."], "caution": "Some of these results are doubtful; see the notes after them.", "structure": {"cell": {"a": 6.278, "c": 5.844}, "sites": [["Cr", "4a", 0, 0, 0], ["As", "4a", 0, 0, 0.4829], ["O", "8b", 0, 0.1903, 0.7266], ["O", "8b", 0, 0.1907, 0.2587]], "relaxed_in": "r²SCAN+U (U = 1 eV on Cr)", "starting_structure": "a calculated one from the Open Quantum Materials Database"}, "values": {"gap_slope_with_pressure_meV_per_GPa": null, "gap_slope_with_log_volume_eV": null, "least_direct_gap_slope_with_log_volume_eV": null, "log_moment_slope_with_log_volume": 0.19, "hydrostatic_bulk_modulus_GPa": 218}, "ground_state": {"method": "r²SCAN+U", "program": "dft", "energy_above_hull_meV_per_atom": 26, "band_gap_eV": 0.9, "magnetic_order": "antiferromagnetic"}, "notes_on_the_results": {"notes": ["With 2% less and more volume (steps of 0.02 in ln V), and the shape and atoms relaxed, in the same magnetic order, the pressure changes by +4.61 and −4.13 GPa, which is a bulk modulus of 218 GPa. Each 1% of volume changes a by 0.41% and c by 0.19%.", "The r²SCAN+U gap changes by +29 meV when squeezed and by −20 meV when stretched. Those make no single slope. The squeezed side alone gives a dE/d ln V of −1.45 eV and the stretched side −0.98, and neither counts as a result.", "The least direct gap changes by +36 meV when squeezed and by −27 meV when stretched. Those make no single slope. The squeezed side alone gives a dE/d ln V of −1.81 eV and the stretched side −1.34, and neither counts as a result.", "The integral of the spin density's size, which is 0.51 μB per atom, changes by −0.38% when squeezed and by +0.39% when stretched, so d ln m/d ln V is 0.19.", "The remaining notes are on the crystal's structure and ground state.", "The crystal lies 26 meV per atom above another structure of this formula, one from our own calculations in space group Pbcn.", "Another structure of this formula, one from the Materials Project in space group Imma, lies 9 meV per atom below the crystal."]}, "run_times": {"this_property": ["r²SCAN+U relaxation in a fixed cell, 7 runs (24 atoms, 192 k-points, spin-polarised): from 37 s (2 steps) to 2.0 min (3 steps) on 16 vCPUs, summing to 7.8 min.", "r²SCAN+U single point with band energies, 3 runs (24 atoms, 192 k-points, bands at 52 k-points, spin-polarised): 49 to 57 s each on 16 vCPUs (Intel Xeon), summing to 2.7 min.", "Together these used 2.8 vCPU-hours."]}}